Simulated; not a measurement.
{"conductor": "Mo (bcc)", "grain_boundary": "asymmetric 52.2° boundary (3 -4 0)/(2 -11 10) (Σ75)", "guest": "F", "series": ["One F atom in each repeat of the asymmetric 52.2° boundary (3 -4 0)/(2 -11 10) (Σ75) of Mo (bcc)"], "method_of_the_energies": "Plane-wave PAW DFT in our DFT code, at 0 K, without vibrations or spin–orbit coupling. The periodic cell has 296 atoms, and two boundaries about 16 Å apart, which an inversion makes alike. r²SCAN relaxed its atoms (to 0.015 eV/Å, on a coarser mesh, and without the program's test for saddles) and its third vector. The energies are single points on a mesh of 14 k-points in the whole zone, in a single layer along the normal, with a Gaussian smearing of 0.15 eV extrapolated to none, and with the search for lower electronic states on. Those in PBEsol and RPBE are on r²SCAN's structures, scaled evenly to each method's own bulk volume. The plane waves fade out smoothly around 570 eV in r²SCAN, 510 eV in PBEsol and 510 eV in RPBE. The segregation energy is the cost of moving the guest to the boundary from the perfect crystal, so a negative one favours the boundary. In the perfect crystal the guest has the lowest of 3 forms that r²SCAN relaxed, in holes that a learned potential proposed or in an atom's place. That cell is fixed, and has 144 sites and 64 k-points. Any of the host's atoms that are gained or lost count at the bulk's energy. The clean boundary has the same cutoffs and k-points.", "method_of_the_resistance": "Landauer transmission at zero bias between two semi-infinite perfect crystals, from plane-wave PAW DFT in our DFT code, in r²SCAN, PBEsol and LAK (the meta-GGA of Lebeda, Aschebrock and Kümmel), all on one structure. The junction's potential comes from a slab of 437 atoms, with about 15 Å or more of each crystal, k-points that span 38 Å or more, a Gaussian smearing of 0.1 eV and no search for lower electronic states. Each crystal's potential comes from a bulk run of its own. The plane waves fade out smoothly around 570 eV in r²SCAN, 510 eV in PBEsol and 570 eV in LAK. The conductance per area, G, is averaged over the electrons' energies at 300 K, with the atoms at rest, and is summed over 32 inequivalent k-points in r²SCAN, on a fixed mesh of 10×6. With G₁ and G₂ the perfect crystals' ballistic conductances, the specific resistance is 1/G − (1/G₁ + 1/G₂)/2, a formula that takes the arriving electrons' directions to be randomised. 1 fΩ m² is 10⁻¹⁵ Ω m². The junction is one boundary of the periodic cell, cut midway to the next on each side, and not relaxed again. The program's second, refined self-consistent run was left out.", "structure_found_by": "The clean boundary is the lowest that r²SCAN relaxed after a search on learned potentials. The learned potential PET-MAD relaxed one F atom in each of 250 of the boundary's holes, which gave 129 unlike sites that lie within 4 Å of its plane and beside a disturbed atom. This series takes that potential's three lowest, and others spread evenly over its ranks. This one was number 1 from the lowest, and r²SCAN relaxed it, with no annealing. The guests repeat with the cell.", "tests": "For three lone O and C atoms at such boundaries in Ru and Cu, finer meshes at the boundary changed the segregation energy by at most 0.025 eV (2.5%). A finer sum over k-points, with 15 Å of each crystal in place of 11, changed the added resistance by at most 3% of itself. Thicker grains weren't tested with a guest. Without one, grains about 1.7 times as thick changed the resistance by 7% in MoSi2, by 4% in Cu and by under 2% in seven other conductors. On 15 ordered grain boundaries in 11 conductors, 25 Å of each crystal in the slab changed the resistance by at most 0.5%. As a second code, SIESTA with TBtrans repeated 21 of our smaller general boundaries and faults in PBEsol, on the same structures and by the same formula. Of those, 9 had guests, and all were drawn at random. Our DFT code's whole resistance differed from SIESTA's by a median 0.9%, and by at most 19%.", "lab_check": "We found no usable measurement of what a known amount of an impurity adds to a boundary's resistance. On elemental metals' clean boundaries this method missed its lab check, as in earlier studies, since real polycrystals resisted up to several times as much. These energies haven't been compared with measurements.", "geometry": {"chosen": "At random, from the boundaries with unlike planes on the two sides that fit a small periodic cell, are turned by over 15° and lie over 10° from a symmetric one, leaving out those near Σ3 to Σ11. It stands for a general boundary, but isn't a draw from a real film's.", "lower grain": {"plane": "(3 -4 0)", "along_x": "[0 0 -1]"}, "upper grain": {"plane": "(2 -11 10)", "along_x": "[-1 -2 -2]"}, "disorientation_deg": 52.2, "that_smallest_equivalent_rotation's_axis_from_the_boundary's_normal_deg": 90, "sigma": 75, "largest_strain_of_either_grain_in_the_plane_percent": 0.0, "r²SCAN_lattice_constants_A": [3.151, 3.151, 3.151]}, "guests_per_nm2": 0.67, "segregation_energy_eV": {"r²SCAN": -3.18, "PBEsol": -3.05, "RPBE": -2.85}, "resistance": {"r²SCAN": {"specific_resistance_fOhm_m2": 0.965, "conductance_per_fOhm_m2": 0.5513, "perfect_crystal's_ballistic_conductance_per_fOhm_m2": {"lower grain": 1.19, "upper grain": 1.17}, "percent_of_channels_reflected": {"lower grain": 53.5, "upper grain": 52.8}, "percent_that_must_reflect_for_want_of_a_channel_at_the_same_wavevector_of_this_cell": {"lower grain": 6.0, "upper grain": 4.0}, "change_in_the_resistance_on_every_other_k_point_percent": -0.3}, "PBEsol": {"specific_resistance_fOhm_m2": 0.927, "conductance_per_fOhm_m2": 0.5717, "perfect_crystal's_ballistic_conductance_per_fOhm_m2": {"lower grain": 1.22, "upper grain": 1.21}, "percent_of_channels_reflected": {"lower grain": 53.3, "upper grain": 52.6}, "percent_that_must_reflect_for_want_of_a_channel_at_the_same_wavevector_of_this_cell": {"lower grain": 5.0, "upper grain": 4.0}, "change_in_the_resistance_on_every_other_k_point_percent": 0.0}, "LAK": {"specific_resistance_fOhm_m2": 1.02, "conductance_per_fOhm_m2": 0.5268, "perfect_crystal's_ballistic_conductance_per_fOhm_m2": {"lower grain": 1.15, "upper grain": 1.13}, "percent_of_channels_reflected": {"lower grain": 54.0, "upper grain": 53.3}, "percent_that_must_reflect_for_want_of_a_channel_at_the_same_wavevector_of_this_cell": {"lower grain": 6.0, "upper grain": 4.0}, "change_in_the_resistance_on_every_other_k_point_percent": -0.2}}, "its_range_across_methods_as_percent_of_their_mean": 9.4, "resistivity_that_one_such_boundary_across_a_line_every_10_nm_would_add_uOhm_cm": {"r²SCAN": 9.65, "PBEsol": 9.27, "LAK": 10.2}, "the_clean_boundary": {"r²SCAN_energy_J_m2": 2.03, "specific_resistance_fOhm_m2": {"r²SCAN": 0.945, "PBEsol": 0.906, "LAK": 0.999}}, "added_resistance": {"fOhm_m2": {"r²SCAN": 0.02, "PBEsol": 0.02, "LAK": 0.019}, "as_percent_of_the_clean": {"r²SCAN": 2.1, "PBEsol": 2.2, "LAK": 1.9}, "agreement": "Every method has the resistance rise.", "fOhm_m2_on_every_other_k_point": {"r²SCAN": 0.021, "PBEsol": 0.021, "LAK": 0.019}}, "the_boundary": {"about": "In r²SCAN, against the perfect crystal with as many atoms. An atom is disturbed if its dozen or so nearest neighbours lie, as a root mean square, over 0.27 Å from their places on either side. Those counts, the distances and the holes are of the host's atoms alone. A guest's neighbours reach to 1.25 times its shortest bond to another element, allowing for the atoms' sizes.", "guests": [{"height_over_the_boundary's_plane_A": 0.8, "neighbours_A": [["Mo", 2.16], ["Mo", 2.18], ["Mo", 2.24], ["Mo", 2.46], ["Mo", 2.6]], "Voronoi_volume_A3": 14.0, "Bader_charge_e": -0.82}], "the_guest_in_the_bulk": {"sort": "in an atom's place", "neighbours_A": [["Mo", 2.16], ["Mo", 2.32], ["Mo", 2.32], ["Mo", 2.33], ["Mo", 2.34]], "Voronoi_volume_A3": 14.8, "Bader_charge_e": -0.79}, "farthest_that_a_host_atom_moved_A": 0.21, "with_the_guests": {"repeat's_area_A2": 148.9, "excess_volume_A3_per_A2": 0.28, "disturbed_atoms_per_nm2": 31.6, "thickness_of_their_layer_A": 5.3, "change_in_pairs_within_3.8_A_per_nm2": {"Mo–Mo": -8.7}, "shortest_distances_A": {"Mo–Mo": {"here": 2.4, "in_the_bulk": 2.73}}, "roomiest_hole's_distance_to_its_atoms_A": {"here": 2.34, "in_the_bulk": 1.76}}, "clean": {"repeat's_area_A2": 148.9, "excess_volume_A3_per_A2": 0.23, "disturbed_atoms_per_nm2": 31.6, "thickness_of_their_layer_A": 5.2, "change_in_pairs_within_3.8_A_per_nm2": {"Mo–Mo": -7.4}, "shortest_distances_A": {"Mo–Mo": {"here": 2.39, "in_the_bulk": 2.73}}, "roomiest_hole's_distance_to_its_atoms_A": {"here": 2.23, "in_the_bulk": 1.76}}}, "structure": {"repeat_in_the_plane_A": [[9.4523, 0.0, 0.0], [-3.1508, 15.7539, 0.0]], "lower_crystal": {"fills_the_heights_below_A": -0.158, "vectors_A": [[-3.1508, 0.0, 0.0], [0.0, -15.7539, 0.0], [1.5754, -2.2055, 0.3151]], "atoms_A": [["Mo", 4.726, 7.877, 0.0]]}, "atoms_between_A": [["Mo", 4.727, 7.877, -0.005], ["Mo", -1.575, 7.877, 0.0], ["Mo", 1.574, 7.877, 0.005], ["Mo", 6.33, 5.667, 0.3], ["Mo", 3.178, 5.673, 0.3], ["Mo", 0.03, 5.668, 0.311], ["Mo", 1.612, 3.461, 0.611], ["Mo", 4.762, 3.461, 0.612], ["Mo", 7.914, 3.46, 0.616], ["Mo", 3.17, 1.249, 0.933], ["Mo", 0.013, 1.249, 0.934], ["Mo", 6.312, 1.251, 0.933], ["Mo", -1.593, 14.809, 1.269], ["Mo", 4.702, 14.811, 1.276], ["Mo", 1.554, 14.809, 1.284], ["Mo", 6.256, 12.624, 1.583], ["Mo", -0.043, 12.624, 1.594], ["Mo", 3.105, 12.62, 1.598], ["Mo", -1.619, 10.404, 1.892], ["Mo", 4.684, 10.414, 1.897], ["Mo", 1.535, 10.407, 1.908], ["Mo", 0.005, 8.179, 2.199], ["Mo", 6.29, 8.18, 2.203], ["Mo", 3.152, 8.179, 2.215], ["Mo", 7.923, 5.981, 2.519], ["Mo", 4.764, 5.986, 2.521], ["Mo", 1.616, 5.973, 2.53], ["Mo", 3.211, 3.8, 2.796], ["Mo", 6.365, 3.798, 2.802], ["Mo", 0.059, 3.79, 2.807], ["Mo", 1.618, 1.561, 3.096], ["Mo", 4.768, 1.555, 3.115], ["Mo", 7.906, 1.554, 3.122], ["Mo", 6.254, 15.109, 3.497], ["Mo", -0.041, 15.103, 3.528], ["Mo", 3.095, 15.109, 3.533], ["Mo", -1.654, 12.949, 3.8], ["Mo", 4.643, 12.967, 3.814], ["Mo", 1.491, 12.976, 3.84], ["Mo", 6.21, 10.759, 4.061], ["Mo", -0.084, 10.757, 4.063], ["Mo", 3.068, 10.732, 4.082], ["Mo", -1.609, 8.477, 4.355], ["Mo", 1.599, 8.46, 4.397], ["Mo", 4.701, 8.497, 4.404], ["Mo", 6.39, 6.246, 4.761], ["Mo", 3.238, 6.269, 4.779], ["Mo", 0.084, 6.242, 4.806], ["Mo", 4.86, 4.091, 4.984], ["Mo", 1.712, 4.094, 5.028], ["Mo", 8.013, 4.108, 5.03], ["Mo", 0.132, 1.879, 5.176], ["Mo", 3.278, 1.888, 5.185], ["Mo", 6.406, 1.893, 5.212], ["Mo", -1.737, 15.408, 5.74], ["Mo", 4.514, 15.372, 5.867], ["Mo", 1.385, 15.391, 6.022], ["Mo", 6.101, 13.321, 6.105], ["Mo", 2.908, 13.236, 6.118], ["Mo", -0.233, 13.263, 6.157], ["Mo", 1.395, 11.02, 6.21], ["Mo", 4.553, 11.103, 6.214], ["Mo", -1.778, 11.079, 6.223], ["Mo", -0.085, 8.781, 6.342], ["Mo", 6.29, 8.768, 6.414], ["Mo", 3.143, 8.791, 6.547], ["Mo", 4.908, 6.485, 6.952], ["Mo", 8.103, 6.598, 7.208], ["Mo", 3.457, 4.295, 7.224], ["Mo", 8.208, 1.912, 7.229], ["Mo", 1.758, 6.37, 7.259], ["Mo", 0.282, 4.178, 7.27], ["Mo", 1.981, 1.9, 7.277], ["Mo", 6.642, 4.414, 7.293], ["Mo", 5.125, 2.19, 7.346], ["Mo", 1.136, 8.828, 8.406], ["Mo", -1.596, 9.485, 8.443], ["Mo", 2.667, 11.08, 8.472], ["Mo", 5.264, 10.267, 8.495], ["Mo", 4.217, 13.257, 8.508], ["Mo", -0.016, 11.717, 8.521], ["Mo", 6.804, 12.419, 8.521], ["F", 4.566, 7.907, 8.535], ["Mo", 1.508, 13.948, 8.6], ["Mo", -1.126, 14.718, 8.615], ["Mo", 5.702, 15.435, 8.745], ["Mo", 6.187, 0.341, 8.968], ["Mo", 3.481, 1.055, 9.233], ["Mo", 0.72, 1.942, 9.422], ["Mo", 7.576, 2.733, 9.467], ["Mo", 2.309, 4.136, 9.567], ["Mo", 4.955, 3.408, 9.585], ["Mo", -0.303, 4.944, 9.677], ["Mo", 6.554, 5.624, 9.762], ["Mo", 3.908, 6.269, 9.816], ["Mo", 1.397, 6.998, 10.135], ["Mo", -1.198, 7.757, 10.224], ["Mo", 5.689, 8.509, 10.382], ["Mo", 3.045, 9.308, 10.503], ["Mo", 0.447, 10.047, 10.608], ["Mo", 7.287, 10.762, 10.674], ["Mo", 4.661, 11.515, 10.715], ["Mo", 2.029, 12.265, 10.779], ["Mo", -0.62, 12.978, 10.826], ["Mo", 6.211, 13.713, 10.889], ["Mo", 3.573, 14.437, 10.988], ["Mo", 0.913, 15.129, 11.123], ["Mo", 1.408, 0.11, 11.262], ["Mo", 8.206, 0.843, 11.371], ["Mo", 5.581, 1.573, 11.486], ["Mo", 2.932, 2.307, 11.622], ["Mo", 0.3, 3.073, 11.732], ["Mo", 7.122, 3.805, 11.816], ["Mo", 4.492, 4.537, 11.9], ["Mo", 1.89, 5.253, 12.029], ["Mo", -0.734, 5.999, 12.161], ["Mo", 6.109, 6.724, 12.24], ["Mo", 3.506, 7.469, 12.364], ["Mo", 0.897, 8.208, 12.516], ["Mo", -1.705, 8.962, 12.621], ["Mo", 5.146, 9.692, 12.71], ["Mo", 2.535, 10.445, 12.807], ["Mo", -0.1, 11.194, 12.91], ["Mo", 6.721, 11.932, 12.993], ["Mo", 4.097, 12.656, 13.075], ["Mo", 1.461, 13.386, 13.169], ["Mo", -1.181, 14.12, 13.269], ["Mo", 5.63, 14.843, 13.37], ["Mo", 2.988, 15.565, 13.478], ["Mo", 3.508, 0.546, 13.592], ["Mo", 0.86, 1.274, 13.698], ["Mo", 7.677, 2.006, 13.808], ["Mo", 5.053, 2.743, 13.913], ["Mo", 2.427, 3.478, 14.017], ["Mo", -0.203, 4.215, 14.125], ["Mo", 6.625, 4.95, 14.232], ["Mo", 4.017, 5.688, 14.332], ["Mo", 1.404, 6.424, 14.459], ["Mo", -1.218, 7.161, 14.569], ["Mo", 5.621, 7.906, 14.672], ["Mo", 3.019, 8.65, 14.783], ["Mo", 0.403, 9.393, 14.895], ["Mo", 7.226, 10.132, 15.003], ["Mo", 4.606, 10.872, 15.103], ["Mo", 1.986, 11.607, 15.206], ["Mo", -0.645, 12.34, 15.303], ["Mo", 6.177, 13.072, 15.406], ["Mo", 3.542, 13.805, 15.504], ["Mo", 0.907, 14.53, 15.609], ["Mo", -1.731, 15.258, 15.713]], "upper_crystal": {"fills_the_heights_above_A": 15.766, "vectors_A": [[-9.4523, 0.0, 0.0], [3.1508, -15.7539, 0.0], [-2.6256, 0.7352, 0.105]], "atoms_A": [["Mo", 1.419, -0.496, 15.713]]}}, "run_times": ["relaxations of the guest in the boundary's holes, on the learned potential PET-MAD (296 atoms): 825 s on 32 vCPUs (Intel Xeon).", "r²SCAN relaxation of the boundary with its guest, in our DFT code (296 atoms): 631 s on 32 vCPUs (AMD EPYC).", "r²SCAN single points of the grains' perfect crystals, in our DFT code, 2 runs (1 atoms): 6 to 13 s each on one H200.", "r²SCAN relaxation of the clean boundary, in our DFT code (294 atoms): 18 s on one H200.", "relaxations of the guest in the perfect crystal's holes, on the learned potential PET-MAD (145 atoms): 76 s on 32 vCPUs (AMD EPYC).", "r²SCAN relaxation of the guest in the perfect crystal, in our DFT code, 3 runs (144 to 145 atoms): 24 to 29 s each on one H200.", "r²SCAN single point of the perfect supercell, in our DFT code, 2 runs (144 atoms): 13 to 64 s each on one H200.", "r²SCAN single point of the guest in the perfect crystal, in our DFT code (144 atoms): 110 s on one H200.", "PBEsol relaxation of the bulk, in our DFT code (1 atoms): 7 s on 16 vCPUs (AMD EPYC).", "PBEsol single point of the guest in the perfect crystal, in our DFT code (144 atoms): 56 s on one H200.", "PBEsol single point of the perfect supercell, in our DFT code (144 atoms): 38 s on one H200.", "RPBE relaxation of the bulk, in our DFT code (1 atoms): 9 s on 16 vCPUs (AMD EPYC).", "RPBE single point of the guest in the perfect crystal, in our DFT code (144 atoms): 60 s on one H200.", "RPBE single point of the perfect supercell, in our DFT code (144 atoms): 38 s on one H200.", "r²SCAN single point of the bicrystal with its guests, in our DFT code (296 atoms): 208 s on one H100.", "PBEsol single point of the bicrystal with its guests, in our DFT code (296 atoms): 97 s on one H100.", "PBEsol single points of the grains' perfect crystals, in our DFT code (1 atoms): 12 s on one H200.", "RPBE single point of the bicrystal with its guests, in our DFT code (296 atoms): 115 s on one H100.", "RPBE single points of the grains' perfect crystals, in our DFT code (1 atoms): 12 s on one H200.", "r²SCAN single point of the bicrystal, in our DFT code (294 atoms): 183 s on one H200.", "PBEsol single point of the bicrystal, in our DFT code (294 atoms): 83 s on one H200.", "RPBE single point of the bicrystal, in our DFT code (294 atoms): 97 s on one H100.", "r²SCAN transmission in our DFT code (437 atoms): 1,047 s on one H100.", "PBEsol transmission in our DFT code (437 atoms): 838 s on one H100.", "LAK transmission in our DFT code (437 atoms): 1,099 s on one H100.", "r²SCAN transmission in our DFT code (436 atoms): 541 s on one H200.", "PBEsol transmission in our DFT code (436 atoms): 451 s on one H200.", "LAK transmission in our DFT code (436 atoms): 591 s on one H200.", "r²SCAN relaxation of the boundary with its guests taken out again, in our DFT code (294 atoms): 1,496 s on 32 vCPUs (Intel Xeon)."]}